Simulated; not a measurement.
{"formula": "CaEu2TeO6", "space_group": "R-3", "property": "relaxed structure and formation energy", "method": {"name": "r²SCAN", "program": "dft", "known_error": "On oxides and halides in our tests, it missed measured formation enthalpies by 0.07 eV per atom and volumes by 1% on average. Its competing phases and elements may have used any of our builds. Put on one zero, their energies agreed within 0.13 meV per atom in nine of ten, but about one magnetic run in fifty ended in another state."}, "notes": ["A learned potential took the relaxation's first steps, and DFT finished it. No distortion of lower symmetry was looked for, except any that an order of spins or orbitals brings, so the crystal may be unstable against one.", "The values with spin–orbit coupling rest on a further run, with no atom moved and the spins started along c. All the others leave it out.", "The hull is built from a list of measured and predicted phases of these elements, in the same method. Most of those were relaxed by a learned potential and then loosely by DFT, which in a few left the potential's cell as it was.", "Through its 6 O, Ca shares faces with 2 Eu, edges with 6 Eu, and corners with 6 Te. Through its 9 O, Eu shares faces with 1 Ca and 1 Te, edges with 3 Ca, 6 Eu and 3 Te, and corners with 6 Eu. Through its 6 O, Te shares faces with 2 Eu, edges with 6 Eu, and corners with 6 Ca.", "r²SCAN can make the volume of a compound of divalent Eu 5% too small.", "Going by its formulas, the lowest mixture of competing phases holds more trivalent Eu than the crystal does. r²SCAN binds that ion too weakly, and so puts the crystal too low against that mixture, by up to about 120 meV per atom.", "With spin–orbit coupling a gap in r²SCAN is usually too narrow, so it needn't be nearer the real one than the gap without.", "r²SCAN can choose the wrong magnetic order, or give one to a crystal that really has none."], "caution": "Some of these results are doubtful; see the notes after them.", "values": {"formation_energy_eV_per_atom": -2.564, "energy_above_hull_meV_per_atom": 108, "cohesive_energy_eV_per_atom": 5.14, "band_gap_eV": 0.13, "gap_is_direct": false, "least_direct_gap_eV": 0.29, "density_g_per_cm3": 6.76, "volume_Å3_per_atom": 13.94, "magnetic_order": "ferromagnetic", "kind_of_order_is_decided_in_this_method": false, "net_moment_μB_per_formula_unit": 14.0, "formation_energy_with_spin_orbit_eV_per_atom": -2.555, "band_gap_with_spin_orbit_eV": 0.0, "dimensions_of_bonding": 3, "is_polar": false, "nearest_neighbours_Å": {"Te–O": 1.94, "Ca–O": 2.29, "Eu–O": 2.48}, "neighbours": {"Ca": "6 O at 2.29 Å [CaO₆ octahedron, angles 85 to 95°]", "Eu": "9 O (3 at 2.48, 3 at 2.78 and 3 at 3.06 Å) [3 more O at 3.42 Å]", "Te": "6 O at 1.94 Å [TeO₆ octahedron]", "O": "1 Te at 1.94 Å, 1 Ca at 2.29 Å and 3 Eu (1 at 2.48, 1 at 2.78 and 1 at 3.06 Å)"}, "shortest_distances_of_other_pairs_Å": {"Eu–Te": 3.4, "Ca–Eu": 3.56}, "lowest_mixture_of_other_formulas": [{"formula": "Eu6TeO12", "space_group": "R-3", "share_of_atoms": 0.633, "formation_energy_eV_per_atom": -2.841, "structure_is_by_analogy": true}, {"formula": "Ca3TeO6", "space_group": "P2_1/c", "share_of_atoms": 0.333, "formation_energy_eV_per_atom": -2.618, "structure_is_from": "the Materials Project"}, {"formula": "Te", "share_of_atoms": 0.033}], "energy_above_that_mixture_meV_per_atom": 108}, "structure": {"cell": {"a": 5.881, "c": 13.962}, "sites": [["Ca", "3a", 0, 0, 0], ["Eu", "6c", 0, 0, 0.2563], ["Te", "3b", 0, 0, 0.5], ["O", "18f", 0.0367, 0.4388, 0.2468]], "relaxed_in": "r²SCAN", "before_relaxation": {"source": "a calculated one from the Open Quantum Materials Database", "space_group": "R-3", "cell": {"a": 5.81, "c": 13.681}, "sites": [["Ca", "3a", 0, 0, 0], ["Eu", "6c", 0, 0, 0.26], ["Te", "3b", 0, 0, 0.5], ["O", "18f", 0.037, 0.4303, 0.2486]]}}, "notes_on_the_results": {"notes": ["The formation energy is relative to fcc Ca, distorted bcc Eu (antiferromagnetic in r²SCAN), trigonal Te and O₂ molecules.", "Another structure of this formula, one built by analogy with a form of Sr₂CaTeO₆, in space group P2_1/c, lies 11 meV per atom below the crystal. That structure has a formation energy of −2.575 eV per atom and 14.0 Å³ per atom, and is listed with 20 atoms in its primitive cell. On its own mesh of k-points, that structure's gap is 0.2 eV in r²SCAN (a full calculation may find another magnetic order, and a gap that differs by about 1 eV).", "The magnetic order is undecided, since the lowest states are too close to rank with confidence.", "The gap depends on the order: in r²SCAN and on the same k-points, another state, with opposed spins and no net moment, has a gap that is 0.13 eV wider.", "The band gap runs from the top of the valence bands at the zone-boundary point k = (0, 0, 1.5) in the majority spin to the bottom of the conduction bands at Γ in the other. The least direct gap within one spin lies at Γ. r²SCAN puts europium's filled 4f states too high, so the real gap may be much wider than r²SCAN's. Here k is in the reciprocal axes of the conventional cell.", "With spin–orbit coupling it has no gap, as the valence and conduction bands, of both spins together, touch."]}, "run_times": {"relaxation_and_ground_state": ["The learned potential PET-OMat, first guess at the structure, which DFT may not use (10 atoms): 12 s on 4 vCPUs (AMD EPYC).", "r²SCAN single point, 7 runs (spin-polarised): from 13 s (10 atoms, 98 k-points, light settings) to 19 s (20 atoms, 49 k-points, light settings) on 4 vCPUs (Intel Xeon), summing to 1.8 min.", "r²SCAN single point, 8 runs (spin-polarised): from 10 s (10 atoms, 400 k-points) to 31 s (20 atoms, 64 k-points, light settings) on 16 vCPUs (Intel Xeon), summing to 2.4 min.", "r²SCAN relaxation (10 atoms, 7×7×7 k-mesh, spin-polarised, 5 steps): 22 s on 16 vCPUs (Intel Xeon).", "r²SCAN single point with band energies, 2 runs (10 atoms, 400 k-points, spin-polarised): 10 s (bands at 172 k-points) and 16 s (bands at 6 k-points) on 16 vCPUs.", "r²SCAN single point with band energies (10 atoms, 98 k-points, bands at 10 k-points, spin-polarised): 23 s on 4 vCPUs (Intel Xeon).", "r²SCAN+SOC single point with band energies (10 atoms, 98 k-points, bands at 10 k-points): 41 s on 16 vCPUs (Intel Xeon).", "Together these used 72 vCPU-minutes."]}}